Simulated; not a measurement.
{"formula": "NbMo2B4", "space_group": "Immm", "property": "optical response and colour of a metal", "method": {"name": "r²SCAN", "program": "dft", "known_error": "In our tests on 21 metals, its reflectance near 633 nm missed the measured one by 4 percentage points in the median, but by 19 to 28 in copper, TiN and AuAl₂, and in an earlier test by 38 in VN."}, "notes": ["The spectrum is that of independent particles, without local fields or spin–orbit coupling. The free electrons' damping isn't calculated, but taken as 0.1 eV. The transitions between bands are smeared by 0.1 eV, and their lifetimes, which would smooth peaks and dips, are left out.", "A reflectance is a flat surface's at normal incidence, and the colour is that of its mirror reflection in daylight. They and ε are means over polarisations. The film is free-standing and has that mean ε, and the sunlight is AM1.5G. The sphere is far smaller than the wavelength, and a value for a range is a mean over photon energy.", "The lowest plasmon is taken as the first energy at which ε₁ rises through zero with an ε₂ under 2, or under 5 if that zero is sharp. The strongest peak of energy loss can lie far higher. Over 8 eV ε₁ often grazes zero, so the plasmon can be many eV wide, and another zero could have counted. Its energy hasn't been tested against measurement."], "structure": {"cell": {"a": 3.092, "b": 3.197, "c": 13.919}, "sites": [["Nb", "2a", 0, 0, 0], ["Mo", "4j", 0.5, 0, 0.1857], ["B", "4i", 0, 0, 0.434], ["B", "4j", 0.5, 0, 0.3652]], "relaxed_in": "r²SCAN", "starting_structure": "a calculated one, made by putting other elements into a structure from the Materials Project or the Crystallography Open Database and relaxing it with the learned potential PET-OMat"}, "values": {"unscreened_plasma_energy_of_free_electrons_eV": 6.06, "least_unscreened_plasma_energy_over_polarisations_eV": 5.55, "polarisation_of_plasmon_and_onset": "along a", "lowest_plasmon_eV": 23.96, "interband_onset_eV": null, "reflectance_percent": {"450 nm": 50, "550 nm": 63, "633 nm": 71, "650 nm": 72}, "permittivity_at_633_nm": {"ε1": -15, "ε2": 21}, "interband_ε2": {"0.5 eV": 73, "0.75 eV": 77, "1 eV": 58, "1.25 eV": 45, "1.5 eV": 36, "2 eV": 19, "3 eV": 12, "5 eV": 13}, "plasmonic_quality_−ε1/ε2_at_633_nm": 0.72, "colour_CIELAB": {"L*": 84, "a*": 1, "b*": 12, "C*": 12}, "sunlight_absorbed_by_an_opaque_piece_percent": 32, "daylight_through_a_10_nm_film_percent": 24, "width_of_hyperbolic_range_eV": 0.0, "absorption_of_a_small_sphere_in_water_um2_per_um3": {"400 to 700 nm": 17, "700 to 1350 nm": 3.1}, "mean_interband_ε2_from_800_to_2500_nm": 58}, "ground_state": {"method": "r²SCAN", "program": "dft", "energy_above_hull_meV_per_atom": 9, "magnetic_order": "none"}, "notes_on_the_results": {"notes": ["The free electrons' plasma energy is 6.06 eV (6.4 along a, 6.2 along b and 5.5 along c). The plasmon is given for light polarised along a, where the crystal conducts best. That polarisation's ε₁ first rises through zero at 3.21 eV, but with an ε₂ of 11 that is too damped to count as a plasmon. The lowest zero that is sharp, or has little loss, is the plasmon at 23.96 eV.", "Up to 8 eV, the mean ε₂ of the transitions between bands has a local peak of 14 at 4.8 eV. For light polarised along a, the ε₂ of the transitions between bands is already over 1 at 0.3 eV, the lowest energy that is looked at, so no onset is given. A clear window, in which it stays under 1 just above the plasmon, is looked for only where the plasmon lies under 5 eV.", "At 633 nm, depending on the polarisation, it reflects 70% along a, 75% along b and 67% along c, a contrast of 8 points.", "The absorption of a small sphere of it in water has no strong, clear peak between 0.5 and 5 eV, but rises to 36 μm² per μm³ by 5 eV. The sphere's plasmon needs ε₁ near −3.5 and a small ε₂.", "From 4.83 eV to 6.28 eV, ε₁ is negative for one polarisation and positive for another, and that is the widest of several such stretches. But to count as hyperbolic it has to be larger in size than ε₂ in both, and no such range is 0.05 eV wide. Within that stretch it comes nearest at 4.94 eV, where ε is 2.0 + 12i along a, −2.9 + 16i along b and 2.4 + 13i along c."]}, "run_times": {"this_property": ["r²SCAN single point with independent-particle optics (7 atoms, 1,125 k-points, 68 bands, k·p interpolation between the k-points): 57 s on 4 vCPUs (AMD EPYC)."]}}